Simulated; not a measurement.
{"material": "amorphous Hf₀.₉Si₀.₁O₂ on Ge", "family": "amorphous insulators on silicon, germanium and other cubic channels", "design": {"channel": "Ge", "host": "Hf", "guest": "Si", "share": 0.1, "nitrogen": 0}, "what": "one periodic stack of amorphous Hf₀.₉Si₀.₁O₂ and Ge(001), with two interfaces", "formula": "Hf37Ge88O98Si4", "method": "A stack is periodic, with two abrupt interfaces on Ge(001), and has no native oxide, interlayer, hydrogen or fixed charge. The insulator has just enough extra anions to take the electrons of the faces' cut bonds. The insulator was melted and quenched between the faces by the learned potential PET-MAD, with every mass set to 25 u, under restraints that keep the channel whole, its back bonds free of anions, the anions apart and the film unpolarised. Then r²SCAN relaxed it for up to about eight steps at one k-point, with the channel's inner planes held, and lined up the two sides by the potentials at their atoms. The insulator's edges are medians over 6 cells of the glass alone, which PET-MAD quenched and r²SCAN relaxed. They are from PBE0 with 1/ε∞ of exact exchange, in one snapshot of PET-MAD's zero-point and 300 K vibrations. The channel's edges are HSE06's at r²SCAN's lattice, with the valence edge raised as spin–orbit coupling raises r²SCAN's. The code is our DFT code, but for the channel's lattice and spin–orbit shift and the glass's ε∞, which are VASP's.", "check_against_measurements": {"summary": "This method failed its check, against internal photoemission from one group on 12 channels and photoemission from seven groups on silicon. Between channels, a change in the insulator's conduction edge over the channel's valence edge was 0.68 eV off (root mean square), where 0.5 was allowed and predicting no change gives 0.70. A change of insulator was 0.69 eV off for electrons, against 0.64, and 0.87 for holes, against 0.92. Without silica, both were about twice as far off as predicting no change. Against internal photoemission, the conduction edges of insulators other than silica lay 0.5 eV too low on silicon, on average, and 0.5 eV too high on germanium. Barriers for holes were 0.7 eV too high on average, and Al₂O₃'s and HfO₂'s on silicon 0.9 to 2.3 eV too high. Nine of the alloy channels weren't compared, SiGe among them. The channel's gap, which the barrier for electrons subtracts, is unchecked, as are the density, the permittivity and the bonds.", "properties": {}}, "caveats": ["The potential feels no long-range field, and it sets where the ions near the interface end up, and so the interface's dipole. Melting eight pairs again in r²SCAN moved their mean barriers by up to 0.7 eV, and the standard errors leave that out.", "A stack has a gap if r²SCAN gives it over 0.3 eV at its one k-point. The others are averaged in, and the mean is unsound if they are the majority.", "By our own rule, a cell is partly crystallised if its cations' strongest Bragg peak is over half a perfect crystal's. Glassy ones have 0.15 to 0.4 of it, and some lie between.", "The hybrid's gaps of these glasses can miss those of real films by about 2 eV either way. Silica's is 9.9 eV against a measured 8.9 (Afanas'ev and Stesmans, 2000)."], "against_photoemission": "This very pair wasn't compared. In the check's HfO₂ on Ge, the insulator's conduction edge over the channel's valence edge is 0.52 eV above one group's measured value, and the barrier for holes is within 0.1 eV of what follows from that group's gap of the insulator. This design may miss by another amount.", "this_stack": {"electron_barrier_ev": 2.39, "hole_barrier_ev": 3.475, "r2scan_gap_at_one_k_point_ev": 0.895}, "mean_of_all_stacks": {"electron_barrier_ev": 2.826, "hole_barrier_ev": 3.035, "percent_with_a_gap": 90.0}, "partly_crystallised": false, "strongest_bragg_peak_of_the_cations": 0.2, "mean_atom_of_the_channel_faces": {"bonds_to_insulator_anions": 2.062, "bonds_to_insulator_cations": 0.0, "bonds_along_the_face": 0.0, "share_with_under_four_bonds": 0.0}, "largest_force_left_ev_angstrom": 0.097, "quench_ps": 13.8, "structure_from_learned_potential": {"lattice_angstrom": [[11.361, 0.0, 0.0], [0.0, 11.361, 0.0], [0.0, 0.0, 30.985]], "sites_fractional": [["Ge", 0.9833, 0.9715, 0.4587], ["Ge", 0.2567, 0.2668, 0.4655], ["Ge", 0.0186, 0.5248, 0.4534], ["Ge", 0.2257, 0.7278, 0.4528], ["Ge", 0.5304, 0.0211, 0.459], ["Ge", 0.7286, 0.2372, 0.4548], ["Ge", 0.4819, 0.4676, 0.4633], ["Ge", 0.7748, 0.762, 0.464], ["Ge", 0.1254, 0.3721, 0.414], ["Ge", 0.3705, 0.1227, 0.4184], ["Ge", 0.1195, 0.8708, 0.4099], ["Ge", 0.3798, 0.6176, 0.4155], ["Ge", 0.6173, 0.3732, 0.4114], ["Ge", 0.8766, 0.1217, 0.4153], ["Ge", 0.6324, 0.8713, 0.4156], ["Ge", 0.8722, 0.6296, 0.4117], ["Ge", 0.9991, 0.2478, 0.3686], ["Ge", 0.2498, 0.0007, 0.3689], ["Ge", 0.9965, 0.7485, 0.3648], ["Ge", 0.252, 0.4977, 0.3679], ["Ge", 0.4922, 0.2456, 0.3677], ["Ge", 0.7518, 0.999, 0.3678], ["Ge", 0.5017, 0.749, 0.3698], ["Ge", 0.7471, 0.4999, 0.368], ["Ge", 0.125, 0.125, 0.3208], ["Ge", 0.375, 0.375, 0.3208], ["Ge", 0.125, 0.625, 0.3208], ["Ge", 0.375, 0.875, 0.3208], ["Ge", 0.625, 0.125, 0.3208], ["Ge", 0.875, 0.375, 0.3208], ["Ge", 0.625, 0.625, 0.3208], ["Ge", 0.875, 0.875, 0.3208], ["Ge", 0.0, 0.0, 0.275], ["Ge", 0.25, 0.25, 0.275], ["Ge", 0.0, 0.5, 0.275], ["Ge", 0.25, 0.75, 0.275], ["Ge", 0.5, 0.0, 0.275], ["Ge", 0.75, 0.25, 0.275], ["Ge", 0.5, 0.5, 0.275], ["Ge", 0.75, 0.75, 0.275], ["Ge", 0.125, 0.375, 0.2292], ["Ge", 0.375, 0.125, 0.2292], ["Ge", 0.125, 0.875, 0.2292], ["Ge", 0.375, 0.625, 0.2292], ["Ge", 0.625, 0.375, 0.2292], ["Ge", 0.875, 0.125, 0.2292], ["Ge", 0.625, 0.875, 0.2292], ["Ge", 0.875, 0.625, 0.2292], ["Ge", 0.0, 0.25, 0.1833], ["Ge", 0.25, 0.0, 0.1833], ["Ge", 0.0, 0.75, 0.1833], ["Ge", 0.25, 0.5, 0.1833], ["Ge", 0.5, 0.25, 0.1833], ["Ge", 0.75, 0.0, 0.1833], ["Ge", 0.5, 0.75, 0.1833], ["Ge", 0.75, 0.5, 0.1833], ["Ge", 0.125, 0.125, 0.1375], ["Ge", 0.375, 0.375, 0.1375], ["Ge", 0.125, 0.625, 0.1375], ["Ge", 0.375, 0.875, 0.1375], ["Ge", 0.625, 0.125, 0.1375], ["Ge", 0.875, 0.375, 0.1375], ["Ge", 0.625, 0.625, 0.1375], ["Ge", 0.875, 0.875, 0.1375], ["Ge", 0.0034, 0.0006, 0.0925], ["Ge", 0.2429, 0.2598, 0.0894], ["Ge", 0.0005, 0.498, 0.0893], ["Ge", 0.2521, 0.7513, 0.0904], ["Ge", 0.5019, 0.0026, 0.0873], ["Ge", 0.7555, 0.2472, 0.0891], ["Ge", 0.5021, 0.4991, 0.0893], ["Ge", 0.7402, 0.7611, 0.0936], ["Ge", 0.1348, 0.3927, 0.0373], ["Ge", 0.3758, 0.1398, 0.0442], ["Ge", 0.1341, 0.8861, 0.046], ["Ge", 0.3787, 0.6313, 0.0434], ["Ge", 0.635, 0.3768, 0.0424], ["Ge", 0.8917, 0.1272, 0.0444], ["Ge", 0.6331, 0.8801, 0.0398], ["Ge", 0.8665, 0.6366, 0.0526], ["Ge", 0.0243, 0.2394, 0.9935], ["Ge", 0.2377, 0.0328, 0.9985], ["Ge", 0.9878, 0.7675, 0.0096], ["Ge", 0.2891, 0.5113, 0.9815], ["Ge", 0.489, 0.2766, 0.9952], ["Ge", 0.7945, 0.9818, 0.9973], ["Ge", 0.5188, 0.7401, 0.9929], ["Ge", 0.7404, 0.5315, 0.0006], ["O", 0.7971, 0.681, 0.9056], ["O", 0.9968, 0.2677, 0.6515], ["O", 0.3144, 0.7113, 0.6456], ["O", 0.1652, 0.9665, 0.7511], ["Hf", 0.0916, 0.7916, 0.7493], ["O", 0.636, 0.3143, 0.6212], ["Hf", 0.0491, 0.0881, 0.6445], ["O", 0.0089, 0.7447, 0.8819], ["O", 0.5284, 0.214, 0.945], ["O", 0.131, 0.0361, 0.8312], ["O", 0.6242, 0.0777, 0.7838], ["O", 0.2675, 0.2249, 0.7128], ["Hf", 0.2058, 0.0821, 0.8988], ["Hf", 0.2932, 0.2845, 0.5818], ["O", 0.8888, 0.7283, 0.7173], ["Si", 0.4819, 0.5403, 0.5597], ["O", 0.4463, 0.3323, 0.7578], ["Hf", 0.4167, 0.6266, 0.8257], ["O", 0.8316, 0.4945, 0.8228], ["O", 0.1225, 0.6258, 0.4745], ["O", 0.4082, 0.458, 0.8713], ["O", 0.8887, 0.282, 0.8555], ["O", 0.4973, 0.8263, 0.947], ["O", 0.0051, 0.1148, 0.7072], ["Hf", 0.5716, 0.4728, 0.7572], ["O", 0.6567, 0.0647, 0.5961], ["O", 0.1495, 0.8118, 0.8251], ["Hf", 0.8724, 0.1343, 0.9034], ["O", 0.5179, 0.6732, 0.8817], ["O", 0.9501, 0.4768, 0.5018], ["Hf", 0.6819, 0.0495, 0.7214], ["Hf", 0.6819, 0.4645, 0.6438], ["O", 0.5912, 0.5662, 0.5938], ["O", 0.8797, 0.7885, 0.5934], ["O", 0.2134, 0.6752, 0.5695], ["Hf", 0.2331, 0.4194, 0.8794], ["O", 0.0338, 0.6378, 0.7796], ["O", 0.5886, 0.5705, 0.8124], ["O", 0.8339, 0.0345, 0.759], ["O", 0.7038, 0.2136, 0.8894], ["O", 0.982, 0.2419, 0.4899], ["O", 0.4351, 0.1808, 0.5728], ["O", 0.3733, 0.0679, 0.7786], ["O", 0.2894, 0.516, 0.6833], ["O", 0.423, 0.4075, 0.9705], ["Hf", 0.5305, 0.9512, 0.571], ["Hf", 0.0469, 0.1542, 0.5428], ["O", 0.28, 0.7987, 0.4992], ["O", 0.8198, 0.5107, 0.5916], ["Hf", 0.5045, 0.195, 0.7953], ["O", 0.1444, 0.1456, 0.9742], ["O", 0.0277, 0.5119, 0.8795], ["O", 0.6435, 0.3345, 0.795], ["O", 0.8921, 0.8658, 0.9811], ["Hf", 0.9817, 0.3777, 0.8123], ["O", 0.6449, 0.8413, 0.8496], ["Hf", 0.0981, 0.6394, 0.8403], ["O", 0.2596, 0.6071, 0.8548], ["O", 0.5271, 0.7058, 0.6944], ["O", 0.6108, 0.6079, 0.9736], ["O", 0.7604, 0.1979, 0.7022], ["Hf", 0.3153, 0.8894, 0.6397], ["Si", 0.9061, 0.3451, 0.5133], ["O", 0.6276, 0.1349, 0.4765], ["O", 0.2096, 0.0182, 0.661], ["Si", 0.3164, 0.748, 0.5459], ["Hf", 0.6881, 0.7534, 0.7004], ["Hf", 0.8022, 0.9503, 0.6107], ["Hf", 0.3689, 0.3629, 0.6986], ["Hf", 0.013, 0.9086, 0.8571], ["O", 0.5393, 0.4831, 0.5163], ["O", 0.9484, 0.2451, 0.9442], ["O", 0.72, 0.9263, 0.6699], ["Hf", 0.0101, 0.0605, 0.7685], ["O", 0.06, 0.0167, 0.5051], ["O", 0.4103, 0.8036, 0.8248], ["O", 0.1063, 0.77, 0.6868], ["O", 0.7052, 0.5813, 0.7331], ["O", 0.9631, 0.8876, 0.7909], ["Hf", 0.5013, 0.5243, 0.9213], ["O", 0.3593, 0.8618, 0.5744], ["O", 0.0332, 0.0308, 0.9054], ["O", 0.3678, 0.3698, 0.479], ["O", 0.8769, 0.8726, 0.481], ["O", 0.9446, 0.3147, 0.5633], ["O", 0.5626, 0.0247, 0.8953], ["Hf", 0.6938, 0.6651, 0.8568], ["Hf", 0.3326, 0.0651, 0.7146], ["Hf", 0.9538, 0.7429, 0.655], ["O", 0.2867, 0.9931, 0.9471], ["O", 0.4178, 0.5711, 0.7607], ["O", 0.3828, 0.2845, 0.6413], ["Hf", 0.8593, 0.5977, 0.7646], ["O", 0.499, 0.22, 0.8578], ["O", 0.6599, 0.8381, 0.5829], ["Si", 0.5696, 0.1633, 0.8991], ["O", 0.7699, 0.323, 0.5006], ["O", 0.5021, 0.9585, 0.5091], ["O", 0.2114, 0.2411, 0.5206], ["O", 0.8436, 0.4919, 0.9612], ["Hf", 0.7251, 0.3639, 0.8511], ["O", 0.671, 0.8721, 0.7491], ["O", 0.2597, 0.748, 0.7586], ["O", 0.8562, 0.999, 0.8529], ["O", 0.9363, 0.0716, 0.5893], ["O", 0.0397, 0.589, 0.633], ["O", 0.1946, 0.457, 0.9405], ["O", 0.9874, 0.234, 0.7754], ["O", 0.7997, 0.7266, 0.8068], ["O", 0.3699, 0.4691, 0.5814], ["Hf", 0.7488, 0.6728, 0.5765], ["O", 0.3684, 0.8837, 0.7009], ["Hf", 0.5302, 0.177, 0.6273], ["O", 0.155, 0.4065, 0.6033], ["Hf", 0.7657, 0.9078, 0.8032], ["O", 0.16, 0.1618, 0.5949], ["O", 0.3327, 0.9779, 0.8672], ["O", 0.7791, 0.0509, 0.947], ["Hf", 0.9096, 0.2804, 0.7096], ["O", 0.4344, 0.6676, 0.5429], ["O", 0.4498, 0.9982, 0.6278], ["O", 0.76, 0.67, 0.6484], ["O", 0.5086, 0.1175, 0.6988], ["O", 0.9246, 0.4324, 0.7503], ["Hf", 0.3609, 0.6867, 0.7094], ["Hf", 0.2202, 0.5661, 0.6199], ["O", 0.2328, 0.2463, 0.8851], ["Hf", 0.965, 0.4221, 0.6166], ["O", 0.0445, 0.6745, 0.9695], ["Hf", 0.489, 0.8723, 0.8852], ["O", 0.5476, 0.4396, 0.6911], ["O", 0.9534, 0.9279, 0.6512], ["O", 0.7423, 0.6898, 0.5126], ["O", 0.8427, 0.4177, 0.668], ["Hf", 0.9408, 0.6037, 0.9253], ["O", 0.6582, 0.4824, 0.8903], ["Hf", 0.2798, 0.925, 0.8078], ["O", 0.146, 0.4248, 0.8204], ["O", 0.3686, 0.6151, 0.9472]]}, "structure_after_r2scan": {"lattice_angstrom": [[11.361, 0.0, 0.0], [0.0, 11.361, 0.0], [0.0, 0.0, 30.985]], "sites_fractional": [["Ge", 0.9819, 0.9689, 0.4582], ["Ge", 0.258, 0.265, 0.4631], ["Ge", 0.0202, 0.523, 0.4534], ["Ge", 0.2254, 0.7256, 0.4514], ["Ge", 0.5317, 0.0204, 0.4573], ["Ge", 0.7278, 0.2352, 0.454], ["Ge", 0.4788, 0.4648, 0.4585], ["Ge", 0.7739, 0.7611, 0.4631], ["Ge", 0.1242, 0.3702, 0.4137], ["Ge", 0.3708, 0.1204, 0.418], ["Ge", 0.119, 0.8697, 0.4098], ["Ge", 0.3787, 0.6181, 0.414], ["Ge", 0.6186, 0.3705, 0.4098], ["Ge", 0.8773, 0.1209, 0.4157], ["Ge", 0.6324, 0.8707, 0.4149], ["Ge", 0.8728, 0.6275, 0.4123], ["Ge", 0.998, 0.2468, 0.3679], ["Ge", 0.2493, 0.9996, 0.3679], ["Ge", 0.9955, 0.7472, 0.3645], ["Ge", 0.2506, 0.4965, 0.3671], ["Ge", 0.4916, 0.2439, 0.3667], ["Ge", 0.7526, 0.9988, 0.3673], ["Ge", 0.5014, 0.7492, 0.3684], ["Ge", 0.7478, 0.4998, 0.367], ["Ge", 0.125, 0.125, 0.3208], ["Ge", 0.375, 0.375, 0.3208], ["Ge", 0.125, 0.625, 0.3208], ["Ge", 0.375, 0.875, 0.3208], ["Ge", 0.625, 0.125, 0.3208], ["Ge", 0.875, 0.375, 0.3208], ["Ge", 0.625, 0.625, 0.3208], ["Ge", 0.875, 0.875, 0.3208], ["Ge", 0.0, 0.0, 0.275], ["Ge", 0.25, 0.25, 0.275], ["Ge", 0.0, 0.5, 0.275], ["Ge", 0.25, 0.75, 0.275], ["Ge", 0.5, 0.0, 0.275], ["Ge", 0.75, 0.25, 0.275], ["Ge", 0.5, 0.5, 0.275], ["Ge", 0.75, 0.75, 0.275], ["Ge", 0.125, 0.375, 0.2292], ["Ge", 0.375, 0.125, 0.2292], ["Ge", 0.125, 0.875, 0.2292], ["Ge", 0.375, 0.625, 0.2292], ["Ge", 0.625, 0.375, 0.2292], ["Ge", 0.875, 0.125, 0.2292], ["Ge", 0.625, 0.875, 0.2292], ["Ge", 0.875, 0.625, 0.2292], ["Ge", 0.0, 0.25, 0.1833], ["Ge", 0.25, 0.0, 0.1833], ["Ge", 0.0, 0.75, 0.1833], ["Ge", 0.25, 0.5, 0.1833], ["Ge", 0.5, 0.25, 0.1833], ["Ge", 0.75, 0.0, 0.1833], ["Ge", 0.5, 0.75, 0.1833], ["Ge", 0.75, 0.5, 0.1833], ["Ge", 0.125, 0.125, 0.1375], ["Ge", 0.375, 0.375, 0.1375], ["Ge", 0.125, 0.625, 0.1375], ["Ge", 0.375, 0.875, 0.1375], ["Ge", 0.625, 0.125, 0.1375], ["Ge", 0.875, 0.375, 0.1375], ["Ge", 0.625, 0.625, 0.1375], ["Ge", 0.875, 0.875, 0.1375], ["Ge", 0.0012, 0.9997, 0.0937], ["Ge", 0.242, 0.2614, 0.0907], ["Ge", 0.0006, 0.4966, 0.0895], ["Ge", 0.2545, 0.7471, 0.092], ["Ge", 0.5036, 0.0015, 0.0889], ["Ge", 0.7525, 0.2484, 0.0898], ["Ge", 0.5004, 0.4998, 0.0888], ["Ge", 0.7412, 0.7588, 0.0934], ["Ge", 0.1337, 0.3905, 0.0367], ["Ge", 0.3782, 0.1417, 0.0479], ["Ge", 0.1264, 0.8736, 0.0498], ["Ge", 0.3745, 0.6286, 0.0417], ["Ge", 0.631, 0.3742, 0.0414], ["Ge", 0.8848, 0.1237, 0.0462], ["Ge", 0.6305, 0.8778, 0.0398], ["Ge", 0.8635, 0.6299, 0.0519], ["Ge", 0.022, 0.2304, 0.998], ["Ge", 0.2392, 0.0202, 0.0107], ["Ge", 0.9816, 0.7618, 0.0096], ["Ge", 0.2792, 0.51, 0.9815], ["Ge", 0.4803, 0.2769, 0.9952], ["Ge", 0.7914, 0.9789, 0.9991], ["Ge", 0.5194, 0.7357, 0.9931], ["Ge", 0.7365, 0.5272, 0.9993], ["O", 0.7965, 0.6725, 0.8998], ["O", 0.0032, 0.2673, 0.6514], ["O", 0.3201, 0.7067, 0.6412], ["O", 0.178, 0.9656, 0.7518], ["Hf", 0.1129, 0.7923, 0.7548], ["O", 0.6361, 0.3087, 0.6197], ["Hf", 0.0565, 0.0875, 0.6439], ["O", 0.0159, 0.7468, 0.8829], ["O", 0.5105, 0.2087, 0.9446], ["O", 0.1133, 0.044, 0.8268], ["O", 0.628, 0.078, 0.7816], ["O", 0.2698, 0.2174, 0.7101], ["Hf", 0.2038, 0.0755, 0.9175], ["Hf", 0.2983, 0.2761, 0.5793], ["O", 0.8839, 0.7123, 0.7114], ["Si", 0.4827, 0.5324, 0.554], ["O", 0.4498, 0.3243, 0.7535], ["Hf", 0.4006, 0.6545, 0.8116], ["O", 0.8192, 0.4873, 0.8205], ["O", 0.1245, 0.6234, 0.4744], ["O", 0.3966, 0.4267, 0.882], ["O", 0.8799, 0.2768, 0.8571], ["O", 0.508, 0.8172, 0.9449], ["O", 0.0126, 0.1141, 0.7069], ["Hf", 0.5659, 0.4747, 0.7532], ["O", 0.6633, 0.0608, 0.5976], ["O", 0.1609, 0.8176, 0.8257], ["Hf", 0.8719, 0.131, 0.9054], ["O", 0.502, 0.6704, 0.8755], ["O", 0.9536, 0.4733, 0.5021], ["Hf", 0.6842, 0.0405, 0.7199], ["Hf", 0.6824, 0.4618, 0.6417], ["O", 0.5915, 0.5528, 0.5877], ["O", 0.8758, 0.7744, 0.6006], ["O", 0.2162, 0.676, 0.5667], ["Hf", 0.2264, 0.3995, 0.8824], ["O", 0.0374, 0.6401, 0.7827], ["O", 0.5697, 0.5917, 0.8034], ["O", 0.8348, 0.0211, 0.7576], ["O", 0.7069, 0.2162, 0.8985], ["O", 0.9848, 0.239, 0.4896], ["O", 0.4388, 0.1645, 0.5726], ["O", 0.3754, 0.0778, 0.7805], ["O", 0.2868, 0.5098, 0.6775], ["O", 0.4127, 0.4086, 0.9738], ["Hf", 0.5353, 0.9536, 0.569], ["Hf", 0.0494, 0.151, 0.5419], ["O", 0.2826, 0.7996, 0.497], ["O", 0.8258, 0.5109, 0.592], ["Hf", 0.5134, 0.1986, 0.7926], ["O", 0.1404, 0.1267, 0.9829], ["O", 0.0251, 0.5116, 0.8727], ["O", 0.6437, 0.3404, 0.7911], ["O", 0.8882, 0.8639, 0.9829], ["Hf", 0.9767, 0.3674, 0.8137], ["O", 0.6459, 0.8356, 0.8493], ["Hf", 0.1066, 0.6457, 0.8418], ["O", 0.2681, 0.5868, 0.8456], ["O", 0.5217, 0.6952, 0.703], ["O", 0.6073, 0.6034, 0.9733], ["O", 0.7658, 0.1875, 0.7007], ["Hf", 0.3232, 0.8856, 0.6378], ["Si", 0.908, 0.3417, 0.5127], ["O", 0.6268, 0.1342, 0.4765], ["O", 0.216, 0.0133, 0.6597], ["Si", 0.321, 0.7467, 0.543], ["Hf", 0.6865, 0.7401, 0.7], ["Hf", 0.8058, 0.9432, 0.6114], ["Hf", 0.3674, 0.3597, 0.6962], ["Hf", 0.0143, 0.9114, 0.8571], ["O", 0.5411, 0.4776, 0.5107], ["O", 0.9564, 0.2341, 0.9462], ["O", 0.728, 0.9147, 0.6698], ["Hf", 0.007, 0.0574, 0.7676], ["O", 0.0567, 0.0122, 0.5055], ["O", 0.4062, 0.8308, 0.8247], ["O", 0.1239, 0.7576, 0.6927], ["O", 0.7111, 0.5718, 0.7323], ["O", 0.97, 0.8797, 0.7895], ["Hf", 0.4873, 0.5302, 0.9185], ["O", 0.3673, 0.8583, 0.5722], ["O", 0.0349, 0.0233, 0.9075], ["O", 0.3624, 0.3736, 0.4771], ["O", 0.8731, 0.8736, 0.4805], ["O", 0.9441, 0.3105, 0.563], ["O", 0.5553, 0.0291, 0.8915], ["Hf", 0.6858, 0.654, 0.8525], ["Hf", 0.3317, 0.0572, 0.7152], ["Hf", 0.975, 0.742, 0.6573], ["O", 0.293, 0.9773, 0.9602], ["O", 0.4003, 0.5486, 0.7541], ["O", 0.3861, 0.2804, 0.6393], ["Hf", 0.8647, 0.5884, 0.7635], ["O", 0.5311, 0.2369, 0.8556], ["O", 0.6663, 0.84, 0.5802], ["Si", 0.571, 0.1658, 0.9003], ["O", 0.772, 0.3202, 0.4998], ["O", 0.5065, 0.9547, 0.5073], ["O", 0.2158, 0.2333, 0.5187], ["O", 0.8363, 0.4905, 0.9581], ["Hf", 0.7119, 0.3525, 0.851], ["O", 0.6698, 0.8658, 0.7486], ["O", 0.276, 0.7268, 0.7633], ["O", 0.8568, 0.9935, 0.8526], ["O", 0.9414, 0.0671, 0.5903], ["O", 0.0493, 0.5852, 0.6325], ["O", 0.1792, 0.4655, 0.9399], ["O", 0.9622, 0.2252, 0.7755], ["O", 0.7986, 0.719, 0.8045], ["O", 0.3714, 0.4612, 0.5765], ["Hf", 0.7436, 0.6677, 0.576], ["O", 0.3648, 0.8745, 0.7], ["Hf", 0.5349, 0.1717, 0.6275], ["O", 0.1571, 0.4002, 0.5995], ["Hf", 0.7676, 0.8971, 0.8018], ["O", 0.165, 0.1578, 0.594], ["O", 0.3153, 0.9854, 0.8766], ["O", 0.7779, 0.0458, 0.9481], ["Hf", 0.9112, 0.2774, 0.7084], ["O", 0.435, 0.6611, 0.5389], ["O", 0.4604, 0.9873, 0.6285], ["O", 0.7138, 0.6531, 0.6454], ["O", 0.5113, 0.1087, 0.6984], ["O", 0.9384, 0.4304, 0.7498], ["Hf", 0.3528, 0.6764, 0.7054], ["Hf", 0.2261, 0.5588, 0.6145], ["O", 0.2345, 0.2348, 0.9008], ["Hf", 0.9687, 0.4197, 0.6157], ["O", 0.0319, 0.6715, 0.9676], ["Hf", 0.4939, 0.8683, 0.8842], ["O", 0.546, 0.4374, 0.6879], ["O", 0.97, 0.9217, 0.6517], ["O", 0.7434, 0.6893, 0.5123], ["O", 0.8426, 0.4124, 0.6671], ["Hf", 0.9372, 0.5975, 0.9219], ["O", 0.6448, 0.4837, 0.884], ["Hf", 0.2759, 0.9585, 0.8152], ["O", 0.1433, 0.3668, 0.8253], ["O", 0.3581, 0.6158, 0.9471]]}, "definitions": "The barrier for holes is the channel's valence edge less the insulator's, and that for electrons is the insulator's conduction edge less the channel's. By our own rule, the glass's valence edge passes over one filled level for every 20 anions, which in oxides usually puts it 0.2 to 0.7 eV under the highest, and with nitrogen can put it further. Its conduction edge passes over up to as many empty levels that are spread over fewer than ten atoms.", "run_times": ["r²SCAN and HSE06 on the channel's crystal in our DFT code (8 atoms): 44 s on 16 vCPUs (Intel Xeon).", "melt, quench and vibrations of the glass with PET-MAD, 6 runs (99 atoms): 1,576 to 2,757 s each on 4 vCPUs (AMD EPYC).", "r²SCAN relaxation of the glass in our DFT code, 6 runs (99 atoms): 158 to 299 s each on 16 vCPUs (AMD EPYC, Intel Xeon).", "levels of the glass in our DFT code, once with HSE06 and twice with dielectric-dependent PBE0, 6 runs (99 atoms): 419 to 753 s each on 16 vCPUs (AMD EPYC, Intel Xeon).", "melt and quench of the insulator on the channel with PET-MAD, 10 runs (227 atoms): 468 to 1,348 s each on 16 vCPUs (AMD EPYC, Intel Xeon).", "r²SCAN relaxation of the stack in our DFT code, 10 runs (227 atoms): 313 to 645 s each on 16 vCPUs (AMD EPYC, Intel Xeon)."]}